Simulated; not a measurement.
{"formula": "CaScO(AsO4)", "space_group": "C2/c", "property": "lattice thermal conductivity", "of": {"temperature_K": 300}, "method": {"name": "harmonic phonons by finite displacements in r²SCAN", "program": "Our DFT code for the forces and phonopy 4.13 for the interpolation, with our own scripts for the force constants and sums", "known_error": "In our tests of r²SCAN, 11 of 136 crystals with a measured structure had an imaginary mode, and in 7 crystals whose lowest mode was at 20i to 73i cm⁻¹, VASP's lay within 9 cm⁻¹ of it."}, "notes": ["Wavevectors q are in the reciprocal axes of the conventional cell.", "The remaining notes are on the crystal's structure and ground state.", "The gap in r²SCAN is typically 20 to 30% too narrow, by our tests."], "values": {"conductivity_W_per_m_K": null}, "structure": {"cell": {"a": 6.837, "b": 9.097, "c": 7.242, "beta": 112.54}, "sites": [["Ca", "4e", 0, 0.3233, 0.25], ["Sc", "4a", 0, 0, 0], ["As", "4e", 0, 0.6745, 0.25], ["O", "4e", 0, 0.0846, 0.25], ["O", "8f", 0.1122, 0.2187, 0.6254], ["O", "8f", 0.1711, 0.4393, 0.9204]], "relaxed_in": "r²SCAN", "starting_structure": "a calculated one from the Alexandria database"}, "ground_state": {"method": "r²SCAN", "program": "our DFT code", "energy_above_hull_meV_per_atom": 24, "magnetic_order": "none"}, "notes_on_the_results": {"notes": ["No conductivity was calculated, since the Boltzmann equation needs every phonon to be real.", "There are imaginary modes at 1 of the 7 wavevectors that were calculated. The lowest calculated mode is 14i cm⁻¹ at q = (0, 1/3, 0). It has 40% of its kinetic energy on Ca, 34% on O, 16% on As and 11% on Sc. Ca moves furthest. So the crystal would probably distort at 0 K, unless zero-point motion prevents it. Heat can make such a structure stable, which harmonic phonons can't show."]}, "run_times": {"this_property": ["Our DFT code, r²SCAN single point, 32 runs (16 atoms): from 14 s to 23 s (both of those: 4×4×4 k-mesh) on 4 vCPUs (AMD EPYC), summing to 11 min.", "Our DFT code, r²SCAN single point, 106 runs: from 10 s (32 atoms, 32 k-points) to 59 s (96 atoms, 12 k-points) on 16 vCPUs, summing to 34 min.", "Our DFT code, r²SCAN DFPT permittivity and Born charges with their ground state (16 atoms, 48 k-points, further k-points of its own for the field's response): 13 s on 16 vCPUs (AMD EPYC).", "phonopy, phonon spectrum and thermal properties from given force constants (16 atoms): 5 s on 4 vCPUs (AMD EPYC).", "phonopy, phonon density of states from given force constants (16 atoms): 3 s on 4 vCPUs (AMD EPYC).", "Together these used 9.8 vCPU-hours."]}}